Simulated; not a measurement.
{"formula": "Ce2O3", "space_group": "P-3m1", "property": "relaxed structure and ground state", "method": {"name": "PBE", "program": "dft", "in_general": "The crystal is relaxed with density functional theory in a plane-wave PAW code, using PBE, a GGA functional, with spin. DFT starts from a learned potential's guess (PET-MAD or PET-OMat) where that lies near the starting structure, and from the starting structure too where the guess goes far. A few collinear magnetic orders are tried wherever a moment survives, and the relaxation keeps the starting symmetry unless such an order lowers it. All this is at 0 K, for perfectly ordered crystals, without zero-point energy, spin–orbit coupling, a Hubbard U or long-range dispersion forces.", "caveats": ["The ground state's runs didn't search the filling of the open d or f shell, so a state of lower energy, perhaps with a gap, may have been missed.", "A structure of 1926 has it in P321. This is the accepted one, in P-3m1."]}, "notes": ["Ce's 4f electrons are in the valence. Functionals often place such levels poorly, and we haven't tested PBE on them."], "values": {"volume_Å3_per_atom": 15.48, "density_g_per_cm3": 7.04, "formation_energy_eV_per_atom": -3.273, "band_gap_eV": 0.0, "magnetic_order": "ferromagnetic", "net_spin_moment_μB_per_formula_unit": 2.0, "largest_atomic_spin_moment_μB": 0.81}, "structure": {"cell": {"a": 3.835, "c": 6.075}, "sites": [["Ce", "2d", "1/3", "2/3", 0.2457], ["O", "1a", 0, 0, 0], ["O", "2d", "1/3", "2/3", 0.6433]], "relaxed_in": "PBE", "starting_structure": "a calculated one from the Materials Project", "before_relaxation": {"space_group": "P-3m1", "cell": {"a": 3.871, "c": 5.896}, "sites": [["Ce", "2d", "1/3", "2/3", 0.2387], ["O", "1a", 0, 0, 0], ["O", "2d", "1/3", "2/3", 0.6489]]}}, "notes_on_the_results": {"notes": ["Relaxed Ce₂O₃: space group P-3m1, 5 atoms in the primitive cell, 15.48 Å³ per atom, 7.04 g/cm³", "Neighbours: Ce has 7 O (3 at 2.31, 1 at 2.42 and 3 at 2.67 Å). O1 has 6 Ce at 2.67 Å. O2 has 4 Ce (3 at 2.31 and 1 at 2.42 Å). The shortest Ce–Ce distance is 3.72 Å.", "Formation energy: −3.273 eV per atom, from fcc Ce (space group Fm-3m) and O₂ molecules.", "Magnetism: ferromagnetic, with a net moment of 2.00 μB per formula unit (μ₀M = 0.301 T). The pairs that O bridges at over 140° are Ce–O–Ce at 5.34 Å (180°). The moments within atomic spheres, whose radii are about 0.4 of each atom's shortest bond and so grow with it, are Ce 0.81, O1 −0.03 μB.", "This is the lowest state found from 13 collinear starts. On the structure relaxed from parallel spins, rougher runs with fewer k-points give the states these energies in meV per Ce, by the share of Ce–Ce pairs that are opposed: parallel, 0; none at 3.72 Å, all at 3.80 Å and none at 5.34 Å, +30; all at 3.72 Å, none at 3.80 Å and all at 5.34 Å, +49; 2/3 at 3.72 Å, 2/3 at 3.80 Å and none at 5.34 Å, +56. With each relaxed and with the full k-points, the best other state lies 26 meV per Ce higher. The list leaves out further states, from +58 up.", "Band gap (PBE): none, so it is a metal. The density of states at the Fermi level, averaged over about 0.1 eV, is 1.99 per eV per atom. Its spin polarisation is 100%, in favour of the majority spin. It is a half-metal: the minority spin has a gap of 3.73 eV, with the Fermi level 3.44 eV above the gap's lower edge."]}, "run_times": {"this_calculation": ["PBE single point, 17 runs: from 1 s (5 atoms, 288 k-points, light settings) to 85 s (10 atoms, 144 k-points, spin-polarised, light settings) on 4 vCPUs, summing to 4.2 min.", "PBE relaxation (5 atoms, 600 k-points, spin-polarised, 7 steps): 31 s on 4 vCPUs (AMD EPYC).", "PBE relaxation (10 atoms, 300 k-points, spin-polarised, 6 steps): 13 s on 16 vCPUs (AMD EPYC).", "PBE single point with band energies (5 atoms, 1,352 k-points, bands at 349 k-points, spin-polarised): 23 s on 16 vCPUs (Intel Xeon).", "PBE single point with band energies, 2 runs (5 atoms, 1,352 k-points, spin-polarised): 13 s (bands at 42 k-points) and 15 s (bands at 55 k-points) on 4 vCPUs (AMD EPYC).", "Together these used 30 vCPU-minutes."]}}